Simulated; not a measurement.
{"formula": "NbOTe4Cl4", "space_group": "P-1", "property": "refractive index and optical absorption", "method": {"name": "r²SCAN+rVV10 by independent particles, moved to HSE06's gap, without excitons, local fields, phonons or spin–orbit coupling", "program": "dft", "known_error": "In our tests on 54 crystals with direct gaps over 1.2 eV, it missed the refractive index measured below the gap by 3% on average, while Abbe numbers were about a quarter too high, and absorption near the edge was often only half the measured."}, "notes": ["Local fields would lower the index and the absorption most for light polarised perpendicular to its chains. If p, d or f levels of Te form a band edge, spin–orbit coupling mixes them, which can brighten a weak or forbidden transition, though not one that parity forbids, and can shrink the spread between polarisations.", "The onsets share the error of HSE06's gap. We have no test on such crystals, and in our tests on other compounds of early transition metals HSE06 was usually wider than the measured gap, mostly an edge of absorption, by 0.4 to 1.0 eV.", "Coordinates of k are in the reciprocal axes of the conventional cell."], "caution": "The crystal's structure or ground state is in some doubt; see the notes after the results.", "structure": {"cell": {"a": 7.804, "b": 12.143, "c": 12.643, "alpha": 80.82, "beta": 82.1, "gamma": 79.49}, "sites": [["Nb", "2i", 0.0582, 0.2622, 0.2736], ["Nb", "2i", 0.4409, 0.7364, 0.7305], ["O", "2i", 0.1701, 0.727, 0.7287], ["O", "2i", 0.3356, 0.2522, 0.2711], ["Te", "2i", 0.0796, 0.7494, 0.0775], ["Te", "2i", 0.2156, 0.7686, 0.3869], ["Te", "2i", 0.2352, 0.3437, 0.8782], ["Te", "2i", 0.2294, 0.1517, 0.6453], ["Te", "2i", 0.252, 0.6233, 0.2396], ["Te", "2i", 0.2705, 0.3631, 0.6537], ["Te", "2i", 0.4315, 0.9286, 0.2789], ["Te", "2i", 0.4819, 0.142, 0.9191], ["Cl", "2i", 0.0397, 0.3754, 0.4129], ["Cl", "2i", 0.0812, 0.4238, 0.1363], ["Cl", "2i", 0.086, 0.0941, 0.3993], ["Cl", "2i", 0.1462, 0.1437, 0.1304], ["Cl", "2i", 0.3236, 0.878, 0.8464], ["Cl", "2i", 0.3896, 0.8854, 0.581], ["Cl", "2i", 0.433, 0.5947, 0.8824], ["Cl", "2i", 0.4914, 0.5984, 0.6088]], "relaxed_in": "r²SCAN+rVV10", "starting_structure": "a measured one from the Crystallography Open Database"}, "values": {"refractive_index_at_long_wavelengths": 2.82, "electronic_permittivity": 7.95, "refractive_index_at_589_nm": 3.33, "refractive_index_at_589_nm_by_polarisation": {"at 24° from b": 3.02, "at 47° from a": 3.2, "at 43° from c": 3.73}, "birefringence_at_long_wavelengths": 0.428, "birefringence_at_589_nm": 0.716, "abbe_number": null, "onset_of_direct_absorption_at_1_per_μm_eV": 1.25, "onset_above_band_gap_eV": 0.05, "onset_of_direct_absorption_at_10_per_μm_eV": 1.85, "direct_absorption_at_589_nm_per_μm": 16, "efficiency_of_an_ideal_solar_cell_0.5_μm_thick_by_direct_absorption_percent": 31.4}, "ground_state": {"method": "r²SCAN+rVV10", "program": "dft", "energy_above_hull_meV_per_atom": 4, "magnetic_order": "none"}, "notes_on_the_results": {"notes": ["Every transition is moved up by 0.43 eV, which makes the least direct gap 1.21 eV, as in HSE06. That is also its band gap, to within 0.02 eV.", "The transition across r²SCAN+rVV10's least direct gap, at the zone-boundary point k = (0, 0.5, 0.5), is forbidden or nearly so: its Kane energy 2|p|²/m is under 0.01 eV. The first transition at that point whose mean Kane energy is 1 eV or more lies 0.90 eV higher.", "Some polarisation reaches 1 per μm at 1.23 eV, and at 1.66 eV all of them do, a spread of 0.44 eV. The first polarisation lies along a and the last at 32° from c, 87° apart.", "Up to 8 eV, the mean ε₂, smoothed by 0.1 eV, has peaks of 3.0 at 1.5 eV, 5.7 at 2.3 eV and 7.3 at 3.9 eV.", "Light of 589 nm lies above the direct gap, so the index there is the real part of a complex one, which we haven't tested and which can change fast with the wavelength. The mean index doesn't rise from 656 nm to 486, where it is 3.15 and 2.92, so it has no Abbe number.", "Sunlight (AM1.5G) offers 40.1 mA/cm² above the band gap of 1.20 eV, of which a film 500 nm thick on a mirror, with no reflection at its front, absorbs 37.8. With only the radiative loss of a perfect absorber with that gap, a film's efficiency would be 31.4%.", "The remaining notes are on the crystal's structure and ground state.", "At its size, the gap in r²SCAN+rVV10 is typically 20 to 40% too narrow, by our tests, and can be under half the real one."]}, "run_times": {"this_property": ["HSE06 single point with band energies (40 atoms, 4 k-points, bands at 6 k-points): 55 s on 32 vCPUs (Intel Xeon).", "HSE06 single point (40 atoms, 4 k-points): 34 s on 32 vCPUs (Intel Xeon).", "r²SCAN+rVV10 single point with independent-particle optics (40 atoms, 36 k-points, 18-point k-mesh for the optics, 445 bands, k·p interpolation between the k-points): 3.9 min on 16 vCPUs (Intel Xeon).", "r²SCAN+rVV10 single point with independent-particle optics (40 atoms, 36 k-points, 1 k-point for the optics, 82 empty bands): 80 s on 16 vCPUs (AMD EPYC).", "Together these used 2.2 vCPU-hours."]}}